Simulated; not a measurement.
{"formula": "TaCoRhGa", "space_group": "F-43m", "property": "plasma frequency and Fermi velocity", "method": {"name": "r²SCAN", "program": "The DFT code and BoltzTraP2 26.3.1", "known_error": "In our tests on 28 metals, its plasma frequencies missed the measured ones by 13% in the median and were mostly too high, most of all in the magnets Fe and FeSn, at 1.7 and 2.6 times the measured."}, "notes": ["BoltzTraP2 interpolated the bands from 120 irreducible k-points. The sums over the Fermi surface are at 300 K, without spin–orbit coupling. The plasma frequency is Drude's, unscreened. All electrons are taken to have one mean free path λ, which isn't calculated. Correlations that make electrons heavier are left out.", "These are the figures of the magnetic order that is given, and can change much with that order.", "The remaining notes are on the crystal's structure and ground state.", "r²SCAN puts the magnetic metals Cr, Fe and Co too low in energy beside many of their compounds, so one that has been made can seem unstable, most of all where that element is among its competing phases.", "r²SCAN can give a metal moments that are too large, or that the real one lacks, and can choose the wrong order."], "caution": "Some of these results are doubtful; see the notes after them.", "structure": {"cell": {"a": 6.089}, "sites": [["Ta", "4a", 0, 0, 0], ["Co", "4c", 0.25, 0.25, 0.25], ["Rh", "4d", 0.75, 0.75, 0.75], ["Ga", "4b", 0.5, 0.5, 0.5]], "relaxed_in": "r²SCAN", "starting_structure": "a calculated one from the Open Quantum Materials Database"}, "values": {"plasma_frequency_eV": 1.44, "rms_fermi_velocity_1e5_m_per_s": 2.75, "resistivity_times_mean_free_path_1e-16_ohm_m2": 65.9, "spin_polarisation_of_current_percent": 100}, "ground_state": {"method": "r²SCAN", "program": "dft", "energy_above_hull_meV_per_atom": 38, "magnetic_order": "ferromagnetic"}, "notes_on_the_results": {"notes": ["The mean plasma frequency is 1.44 eV for the majority spin and 0.00 eV for the minority spin, which add in squares. In these sums the two spins have 0.15 and 0.00 states per eV and atom. With one relaxation time, the current's spin polarisation is 100%, in favour of the majority spin.", "In this method it has few carriers, whose number rests on a slight overlap of the bands, so these figures are only rough.", "The remaining notes are on the crystal's structure and ground state.", "The gap depends on the magnetic order: on the k-points of the final runs in r²SCAN, an order with opposed spins at +16.5 meV per Co has a gap of about 0.3 eV, where the given order has none."]}, "run_times": {"this_property": ["r²SCAN single point with band energies, 3 runs (4 atoms, 16×16×16 k-mesh, spin-polarised): from 45 s (bands at 56 k-points) to 72 s (bands at 320 k-points) on 4 vCPUs (Intel Xeon), summing to 2.8 min.", "BoltzTraP2, band interpolation and Boltzmann transport, 2 runs (4 atoms): 4 s (5 bands, 56 irreducible k-points) and 5 s (6 bands, 120 irreducible k-points) on 4 vCPUs (AMD EPYC).", "Together these used 12 vCPU-minutes."]}}